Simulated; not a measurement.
{"formula": "BeO", "space_group": "Pm-3n", "property": "band gap", "method": {"name": "HSE06, without phonons or spin–orbit coupling, but for the values that name the coupling", "program": "dft", "known_error": "In our tests on four oxides of alkali or alkaline-earth metals to which it gave over 4 eV, HSE06 was 1.0 to 1.7 eV narrower than the measured band gap."}, "notes": ["In hindsight, the tests on four oxides probably overstate HSE06's error by about a fifth, since for Li₂O and CaO they set its indirect gap against a measured one that is probably direct. With its direct gaps for those two, HSE06 is about 0.8 to 1.35 eV too narrow."], "caution": "The crystal's structure or ground state is in some doubt; see the notes after the results.", "structure": {"cell": {"a": 4.642}, "sites": [["Be", "6c", 0.25, 0, 0.5], ["O", "6d", 0.25, 0.5, 0]], "relaxed_in": "r²SCAN", "starting_structure": "a calculated one from the Alexandria database"}, "values": {"band_gap_eV": 7.08, "gap_type": "direct", "valence_top_at": "Γ", "conduction_bottom_at": "Γ", "least_direct_gap_eV": 7.08, "band_gap_with_spin_orbit_eV": 7.07}, "measured": ["Measured on BeO (wurtzite, P63mc): band gap 10.6 eV.", "Measured on BeO (bromellite, P63mc): band gap 10.2 eV.", "Measured on BeO (P63mc): band gap 10.6 eV."], "ground_state": {"method": "r²SCAN", "program": "dft", "energy_above_hull_meV_per_atom": 114, "band_gap_eV": 5.8, "magnetic_order": "none"}, "notes_on_the_results": {"notes": ["The gap with spin–orbit coupling is HSE06's, less the 0.01 eV that the coupling takes from the gap in r²SCAN on this structure.", "The remaining notes are on the crystal's structure and ground state.", "The crystal lies 114 meV per atom above another structure of this formula, a measured one (COD 9008861) in space group P6_3mc."]}, "run_times": {"this_property": ["HSE06 single point with band energies (12 atoms, 54 k-points, bands at 2 k-points): 6 s on 16 vCPUs (AMD EPYC).", "r²SCAN+SOC single point with band energies (12 atoms, 5×5×5 k-mesh, with a search for the band edges over many further k-points): 4 s on 16 vCPUs (AMD EPYC).", "Together these used 2.7 vCPU-minutes.", "Of these, the runs added for a study of the band edges with spin–orbit coupling (methods run: r²SCAN+SOC) used 64 vCPU-seconds.", "A calculation may also rest on runs that weren't added for it."]}}